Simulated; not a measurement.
{"formula": "CuWO4", "space_group": "P-1", "property": "surface energy and band edges", "of": {"face": "(1 1 0)", "termination": "O, with WO at 0.99 Å beneath it as cut"}, "method": {"name": "r²SCAN on a slab, with HSE06 for the band edges that are marked so", "program": "dft", "known_error": "Magnets with a gap are untested, and on ten faces of other crystals ionisation energies were on average 0.8 eV too low in r²SCAN and 0.4 eV off in HSE06, and up to 1.7 and 1.1 too low."}, "notes": ["The slab was started in the crystal's magnetic order, and no other was tried at the face.", "The moments are sizes, for each element's outermost atoms, however deep those lie. Each is within a sphere whose radius is about 0.4 of its atom's shortest bond, so a change in that bond at the face changes the value by that alone.", "The cut breaks 5.0 W–O (1.89 Å) bonds per nm², for the two new faces together.", "The slab's atoms weren't shaken in DFT, so any distortion that orders the orbitals at the face may have been missed. In our tests with a U on six faces whose ions have a choice of orbitals, shaking lowered two surface energies, by 12 and 23%.", "The slab is bare and stoichiometric. A learned potential (PET-OMat) chose its cut and starting positions, from which r²SCAN relaxed it, with its middle held. A reconstruction may have been missed.", "The values leave out spin–orbit coupling.", "The remaining notes are on the crystal's structure and ground state.", "A crystal with this formula and space group has been made, but this one began from another, predicted structure, and needn't have the same arrangement of atoms.", "r²SCAN can choose the wrong magnetic order, or give one to a crystal that really has none."], "caution": "Some of these results are doubtful; see the notes after them.", "structure": {"cell": {"a": 4.912, "b": 5.89, "c": 6.534, "alpha": 74.04, "beta": 91.72, "gamma": 70.98}, "sites": [["Cu", "2i", 0.1516, 0.2895, 0.1913], ["W", "2i", 0.3284, 0.3462, 0.6414], ["O", "2i", 0.0522, 0.2828, 0.4793], ["O", "2i", 0.1513, 0.3783, 0.8838], ["O", "2i", 0.4145, 0.957, 0.2545], ["O", "2i", 0.4515, 0.4478, 0.3432]], "relaxed_in": "r²SCAN", "starting_structure": "a calculated one from the Alexandria database", "slab": {"atoms": 120, "thickness_A": 21.5, "surface_cell": {"a": 6.32, "b": 12.83, "gamma": 102.0}}}, "values": {"surface_energy_J_per_m2": 0.27, "ionisation_energy_eV": 7.76, "electron_affinity_eV": 6.09, "ionisation_energy_hse06_eV": 8.89, "electron_affinity_hse06_eV": 4.98, "gap_at_face_eV": 1.67, "tensile_surface_stress_averaged_over_directions_N_per_m": -0.7, "outer_atoms_move_out_from_slab_middle_A": {"O": 0.47}, "moment_within_spheres_of_topmost_atoms_μB": {"Cu": 0.67}, "their_moment_within_spheres_in_the_crystal_μB": {"Cu": 0.67}}, "ground_state": {"method": "r²SCAN", "program": "dft", "energy_above_hull_meV_per_atom": 45, "magnetic_order": "antiferromagnetic"}, "notes_on_the_results": {"notes": ["Relaxing moves O atoms by up to 1.3 Å, so the values are of a face that has rearranged, and may no longer end as it was cut.", "Another cut of this face gives 0.27 J/m².", "The remaining notes are on the crystal's structure and ground state.", "Another structure of this formula, a measured one (COD 2101692) in space group P-1 too but with its atoms arranged differently, lies 40 meV per atom below the crystal.", "Without a U, the gap in r²SCAN of a compound with moments on an open d shell can be several times too narrow."]}, "run_times": {"this_property": ["The learned potential PET-OMat, first guess at the structure, which DFT may not use (24 atoms): 9 s on 4 vCPUs (AMD EPYC).", "The learned potential PET-OMat, screening and relaxations of candidate slabs, 4 runs: from 80 s (at most 96 atoms, 1 face) to 8.8 min (at most 96 atoms, 13 faces) on 16 vCPUs (AMD EPYC), summing to 22 min.", "r²SCAN relaxation in a fixed cell, 10 runs (spin-polarised, cell with vacuum): from 47 s (24 atoms, 12 k-points, 6 steps) to 6.5 min (120 atoms, 6 k-points, 7 steps) on 16 vCPUs (Intel Xeon), summing to 32 min.", "r²SCAN single point, 18 runs (spin-polarised): from 17 s (24 atoms, 48 k-points) to 5.7 min (120 atoms, 8 k-points, cell with vacuum) on 16 vCPUs (Intel Xeon), summing to 31 min.", "r²SCAN single point with band energies, 6 runs (spin-polarised): from 8 s (24 atoms, 24 k-points, bands at 1 k-point) to 7.0 min (120 atoms, 8 k-points, bands at 17 k-points, cell with vacuum) on 16 vCPUs (Intel Xeon), summing to 29 min.", "HSE06 single point with band energies (24 atoms, 24 k-points, bands at 6 k-points, spin-polarised): 82 s on 16 vCPUs (Intel Xeon).", "HSE06 single point, 5 runs (spin-polarised, cell with vacuum): from 2.7 min to 4.7 min (both of those: 72 atoms, 2 k-points) on 16 vCPUs (Intel Xeon), summing to 16 min.", "Together these used 35 vCPU-hours.", "These runs were for 5 cuts of its faces together."]}}